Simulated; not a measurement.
{"fragment": "CHOH", "formula": "CH2O", "face": "Rh(100)", "about": "Part of a network of reactions for the thermal atomic layer deposition of Rh on itself. The slab was cut from the crystal at rev-vdW-DF2's lattice (a = 3.811 Å), and is 7.6 Å thick, with its lowest 60% of atoms held. In rev-vdW-DF2 its surface energy is 14% above that of the lowest face that was tried, (111). In rev-vdW-DF2's tests of this slab with Cl, CO and an adatom, a finer k-mesh than the energies' moved an energy of adsorption by up to 0.01 eV (0.6%), a wider cell (where the site was the same) by 0.007 eV (0.4%), and more held layers by 0.02 eV (1.1%), where the percentages are of those energies' mean size.", "method": "Plane-wave PAW DFT. rev-vdW-DF2 made the structures and vibrations, from starts that learned potentials proposed, and r²SCAN+rVV10, optB88-vdW and RPBE are single points on those structures. optB88-vdW is close kin to rev-vdW-DF2, so their agreement shows little, and RPBE has no dispersion, so it binds large fragments too weakly. A star marks what is adsorbed. Each fragment is alone in its cell on a clean face, where a film that grows is crowded and rough. Energies are electronic, with no zero-point energy unless they say so. The slab is Rh80, with its lowest 48 atoms held, in a cell of 1.16 nm² by 25 Å, with a dipole correction. Its k-mesh is 2×2 shifted for structures and 3×3 for energies, which are extrapolated from a Gaussian smearing of 0.2 eV. Each energy had a search for lower electronic states. rev-vdW-DF2's also tested for a magnet, and the other methods have spin only where it found one. Free molecules and solids were relaxed in rev-vdW-DF2 too, in cells and meshes of their own, and each method has one cutoff for them and the slab. Atoms count as bonded within 1.22 times the sum of their covalent radii plus 0.1 Å, and hollows of different stacking aren't told apart. Wavenumbers are with the slab held still, so by the reduced mass the stretch of a bond to one of its atoms is too low, by up to about half where that atom is much the lighter.", "search": "The learned potential PET-MAD relaxed 40 starts, which were made by docking it at random sites. It then tried 16 changes to the lowest. Another learned potential relaxed 96 more starts. DFT relaxed 3 of the proposed structures.", "known_errors": ["Against 9 binding energies of H, O and small molecules on Ru, Rh and Ir, derived from measurements, the mean absolute error was 0.33 eV (29% of the mean size) in rev-vdW-DF2, 0.49 (43%) in r²SCAN+rVV10, 0.33 (29%) in optB88-vdW and 0.29 (25%) in RPBE. In rev-vdW-DF2, all of them were too strong. RPBE's error is mostly that of NH₃ and two alkanes, which it binds too weakly or not at all. In rev-vdW-DF2, 7 differences between them of over 0.2 eV (0.61 on average) were 25% off, and 100% had the right sign. So rev-vdW-DF2 missed our pass mark (0.2 eV and 25%, with differences under 50% off and 85% right in sign). Trends between faces are barely tested. No measured case had a halogen, a precursor or a large ligand, or was on Mo or a compound.", "A random 75 early fragments were searched again, about three times as hard and from another seed. In rev-vdW-DF2 that found a state over 0.1 eV lower (3% of a mean formation energy) in 6 of them, by at most 0.8 eV. The larger ones among them had had about 50 to 65 starts on PET-MAD, where later ones have 112."], "formation_energy_eV": {"reaction": "CH4(g) + H2O(g) → CHOH* + 2 H2(g)", "rev-vdW-DF2": 0.92, "r²SCAN+rVV10": 0.96, "optB88-vdW": 0.93, "RPBE": 1.64, "range": "0.72 eV, 65% of their mean size (0.04 eV without RPBE)", "signs": "agree"}, "in_rev-vdW-DF2": {"bonded": "C to 2 Rh", "bonds_to_the_slab_Å": {"C1–Rh(s)": [2.06, 2.06]}, "own_bonds_Å": {"C1–H2": 1.1, "C1–O3": 1.35, "O3–H4": 0.99}, "bader_charge_e": -0.07, "bader_charges_e": {"C1": 0.38, "H2": 0.06, "O3": -1.04, "H4": 0.53}, "work_function_eV": {"clean": 5.37, "with_it": 5.37}, "d_band_centre_of_the_bonded_atoms_when_clean_eV": -1.69, "largest_move_of_a_slab_atom_Å": 0.09, "wavenumbers_cm-1": "81 141 264 331 429 480 809 1108 1133 1325 2926 3252", "poses_and_their_eV_above_it_on_the_structures_mesh": [["C to 2 Rh", 0.0], ["C to 2 Rh", 0.14]], "structure_Å": "C1 0.00 0.00 1.66; H2 0.00 -0.96 2.21; O3 0.00 1.00 2.57; H4 0.00 1.87 2.09; Rh(s) -1.32 0.06 0.08; Rh(s) 1.32 0.06 0.08"}, "run_times": ["a search for a fragment's poses with the learned potential PET-MAD (84 atoms): 288 s on 16 vCPUs (Intel Xeon).", "relaxations with a learned potential, and not DFT (84 atoms): 11 s on one shared H100.", "rev-vdW-DF2 relaxation of a slab, 4 runs (80 to 84 atoms): 67 to 291 s each on 16 vCPUs (AMD EPYC, Intel Xeon).", "rev-vdW-DF2 single point on a slab, with a search for lower electronic states, 3 runs (80 to 84 atoms): 36 to 509 s each on 16 vCPUs (AMD EPYC).", "r²SCAN+rVV10 single point on a slab, with a search for lower electronic states, 2 runs (80 to 84 atoms): 157 to 447 s each on 16 vCPUs (AMD EPYC, Intel Xeon).", "optB88-vdW single point on a slab, with a search for lower electronic states, 2 runs (80 to 84 atoms): 65 to 129 s each on 16 vCPUs (AMD EPYC, Intel Xeon).", "RPBE single point on a slab, with a search for lower electronic states, 2 runs (80 to 84 atoms): 67 to 153 s each on 16 vCPUs (Intel Xeon).", "rev-vdW-DF2 force constants of an adsorbate by finite differences in the DFT code (84 atoms): 628 s on 16 vCPUs (AMD EPYC)."]}